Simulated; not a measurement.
{"formula": "Cs2RbMnCl6", "space_group": "I4/mmm", "property": "magnetocrystalline anisotropy and orbital moments", "method": {"name": "r²SCAN with spin–orbit coupling, in the projected form, by second variation", "program": "dft", "known_error": "Our tests hardly cover such a crystal, and so don't give its error. r²SCAN has no unique form for spins that can tilt. On 60 random magnets with small cells, in the DFT code but with older PAW data and coarser k-meshes, the spin–orbit part in its multicollinear form, which we trust less, differed from the projected form's by a median of 21%, and had the other sign for 6. In the projected form, second variation came within 10% of self-consistent runs for 56 of the 58 of those that had both."}, "notes": ["These values belong to the calculated collinear order, which may well not be the real one, and another order would have others.", "None of the insulators with first-row d³ or high-spin d⁵ ions that we set against measurement had a measured anisotropy over 0.3 meV per magnetic atom. Where the calculated one was larger, PBE and r²SCAN have differed by as much as a factor of two or three.", "The anisotropy is for 0 K, and includes the dipolar energy. We haven't tested the orbital moments against measurements.", "An element's sites are numbered as they come in the structure.", "The remaining notes are on the crystal's structure and ground state.", "In our tests on five chlorides and bromides, the gap in r²SCAN with a U was up to 1.5 eV too narrow.", "r²SCAN+U+rVV10 can choose the wrong magnetic order, or give one to a crystal that really has none."], "caution": "Some of these results are doubtful; see the notes after them.", "values": {"anisotropy_constant_MJ_per_m3": 0.21, "anisotropy_energy_meV_per_magnetic_atom": 0.42, "easy_axis": "c", "direction_is_clear_of_the_known_error": null, "spin_magnetisation_T": 0.15, "orbital_moments_μB": {"spins along c": {"Mn": -0.009}, "spins along a": {"Mn": 0.005}}}, "structure": {"cell": {"a": 7.54, "c": 11.209}, "sites": [["Cs", "4d", 0, 0.5, 0.25], ["Rb", "2a", 0, 0, 0], ["Mn", "2b", 0, 0, 0.5], ["Cl", "4e", 0, 0, 0.2712], ["Cl", "8h", 0.2836, 0.2836, 0]], "relaxed_in": "r²SCAN+U+rVV10 (U = 1.7 eV on Mn)", "starting_structure": "a calculated one from the Open Quantum Materials Database"}, "ground_state": {"method": "r²SCAN+U+rVV10", "program": "dft", "energy_above_hull_meV_per_atom": 33, "magnetic_order": "ferromagnetic", "kind_of_order_is_decided_in_this_method": false}, "notes_on_the_results": {"notes": ["These values may be far off, even in sign, since it is an insulator whose Mn has 4 of one spin's d orbitals, and none of the other's, over 80% full.", "Spin–orbit coupling is added to the collinear state by second variation. In r²SCAN the spin moments within atomic spheres are Mn 3.63, Cl1 0.06 μB. This calculation leaves out the U, so its moments and gap differ from the ground state's. Without spin–orbit coupling, and on a rough k-mesh, the gap is about 0.6 eV.", "The easy axis comes out as c. Spins at right angles to it, along a, cost 0.42 meV per magnetic atom more, so K = 0.211 MJ/m³.", "In meV per magnetic atom, the energy along a less that along c is made of +0.41 from spin–orbit coupling in second variation and +0.01 from the dipolar fields between the atoms (without a sample's shape). Half the change in each element's spin–orbit energy is Cs +0.00, Rb +0.00, Mn +0.51, Cl −0.10. That splits what two elements cause together equally between them, and would add up to the first part if second order were exact.", "Orbital moments are means over a site's atoms, projected on orthogonalised (Löwdin) atomic orbitals, in second variation, and positive where parallel to the atom's spin.", "The anisotropy field 2|K|/M would be 3.63 T and the hardness 3.52, but no field, magnetic hardness or energy product is given as a value where μ₀M is under 0.2 T.", "The dipolar part is summed over the spin density of the run without spin–orbit coupling. It leaves out each atom's field on itself, taking an atom to be all the points that lie nearest to it.", "In its projected form, r²SCAN sees the spin density only along the direction that is being tested, so a tilt of the spins away from that direction has no exchange field.", "The finest k-mesh has 600 points, with a smearing of 0.05 eV. The directions are compared by their free energies at that smearing. The PAW data and the cutoff, of 528 eV, are the defaults of the DFT code.", "The remaining notes are on the crystal's structure and ground state.", "The magnetic order is undecided, since the lowest states are too close to rank with confidence. The spins lie 7.5 Å or more apart and hardly couple, so they would be paramagnetic at all but the lowest temperatures.", "The gap depends on the order: in r²SCAN+U+rVV10 and on the same k-points, another state, with opposed spins and no net moment, has a gap that is 0.08 eV wider."]}, "run_times": {"this_property": ["r²SCAN single point (10 atoms, 75 k-points, spin-polarised): 14 s on 4 vCPUs (Intel Xeon).", "NumPy and SciPy, dipolar sum over the spin density: 10 s on 4 vCPUs (Intel Xeon).", "r²SCAN single point with force-theorem magnetic anisotropy, continued from the converged state (10 atoms, 75 k-points, 600-point k-mesh for the non-self-consistent bands, spin-polarised): 84 s on 4 vCPUs (Intel Xeon).", "Together these used 7.2 vCPU-minutes."]}}